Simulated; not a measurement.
{"fragment": "CCHCHCHC", "formula": "C5H3", "face": "Al₃Sc(111)", "about": "Part of a network of reactions for the thermal atomic layer deposition of Al3Sc on itself. The slab was cut from the crystal at rev-vdW-DF2's lattice (a = 4.094 Å), and is 7.3 Å thick, with its lowest 50% of atoms held and Al and Sc outermost. In rev-vdW-DF2 it had the lowest surface energy of 9 endings of 5 low-index faces that aren't polar, each in its smallest cell, at chemical potentials midway between those of the film's equilibria with its two neighbouring solids. In rev-vdW-DF2's tests of this slab with Cl, CO and an adatom, a finer k-mesh than the energies' moved an energy of adsorption by up to 0.03 eV (2.3%), a wider cell (where the site was the same) by 0.04 eV (2.8%), and more held layers by 0.11 eV (7.6%), where the percentages are of those energies' mean size.", "method": "Plane-wave PAW DFT. rev-vdW-DF2 made the structures and vibrations, from starts that learned potentials proposed, and r²SCAN+rVV10, optB88-vdW and RPBE are single points on those structures. optB88-vdW is close kin to rev-vdW-DF2, so their agreement shows little, and RPBE has no dispersion, so it binds large fragments too weakly. A star marks what is adsorbed. Each fragment is alone in its cell on a clean face, where a film that grows is crowded and rough. Energies are electronic, with no zero-point energy unless they say so. The slab is Al48Sc16, with its lowest 32 atoms held, in a cell of 1.16 nm² by 25 Å, with a dipole correction. Its k-mesh is 2×2 shifted for structures and 3×3 shifted for energies, which are extrapolated from a Gaussian smearing of 0.2 eV. Each energy had a search for lower electronic states. rev-vdW-DF2's also tested for a magnet, and the other methods have spin only where it found one. Free molecules and solids were relaxed in rev-vdW-DF2 too, in cells and meshes of their own, and each method has one cutoff for them and the slab. Atoms count as bonded within 1.22 times the sum of their covalent radii plus 0.1 Å, and hollows of different stacking aren't told apart. Wavenumbers are with the slab held still, so by the reduced mass the stretch of a bond to one of its atoms is too low, by up to about half where that atom is much the lighter.", "search": "The learned potential PET-MAD relaxed 112 starts, which were made by docking it at random sites. It then tried 96 changes to the lowest. Another learned potential relaxed 144 more starts. DFT relaxed 4 of the proposed structures.", "known_errors": ["Against 9 binding energies of H, O and small molecules on Ru, Rh and Ir, derived from measurements, the mean absolute error was 0.33 eV (29% of the mean size) in rev-vdW-DF2, 0.49 (43%) in r²SCAN+rVV10, 0.33 (29%) in optB88-vdW and 0.29 (25%) in RPBE. In rev-vdW-DF2, all of them were too strong. RPBE's error is mostly that of NH₃ and two alkanes, which it binds too weakly or not at all. In rev-vdW-DF2, 7 differences between them of over 0.2 eV (0.61 on average) were 25% off, and 100% had the right sign. So rev-vdW-DF2 missed our pass mark (0.2 eV and 25%, with differences under 50% off and 85% right in sign). Trends between faces are barely tested. No measured case had a halogen, a precursor or a large ligand, or was on Mo or a compound.", "A random 75 early fragments were searched again, about three times as hard and from another seed. In rev-vdW-DF2 that found a state over 0.1 eV lower (3% of a mean formation energy) in 6 of them, by at most 0.8 eV. The larger ones among them had had about 50 to 65 starts on PET-MAD, where later ones have 112."], "first_starts_that_became_something_else_on_PET-MAD": {"cyclo[CCCHCHCH]*": 15, "CHCCHCHC*": 1, "cyclo[CCH(CHC)CH]*": 1}, "formation_energy_eV": {"reaction": "5 CH4(g) → CCHCHCHC* + 8.5 H2(g)", "rev-vdW-DF2": 6.02, "r²SCAN+rVV10": 6.81, "optB88-vdW": 5.83, "RPBE": 7.43, "range": "1.60 eV, 25% of their mean size (0.98 eV without RPBE)", "signs": "agree"}, "in_rev-vdW-DF2": {"bonded": "C to 2 Al and 1 Sc (×2)", "bonds_to_the_slab_Å": {"C1–Al(s)": [2.02, 2.04], "C1–Sc(s)": [2.17], "C8–Al(s)": [2.02, 2.04], "C8–Sc(s)": [2.18]}, "own_bonds_Å": {"C1–C2": 1.41, "C2–H3": 1.1, "C2–C4": 1.41, "C4–H5": 1.09, "C4–C6": 1.41, "C6–H7": 1.1, "C6–C8": 1.4}, "bader_charge_e": -3.16, "bader_charges_e": {"C1": -1.6, "C2": -0.01, "H3": 0.02, "C4": -0.04, "H5": 0.01, "C6": -0.02, "H7": 0.02, "C8": -1.56}, "work_function_eV": {"clean": 4.43, "with_it": 4.22}, "d_band_centre_of_the_bonded_atoms_when_clean_eV": 1.95, "largest_move_of_a_slab_atom_Å": 0.16, "wavenumbers_cm-1": "79 193 212 299 332 369 373 461 477 563 724 822 899 919 964 1137 1221 1243 1330 1435 1464 2953 2960 3068", "poses_and_their_eV_above_it_on_the_structures_mesh": [["C to 2 Al and 1 Sc (×2)", 0.0], ["C to 2 Al and 1 Sc (×2)", 0.1], ["C to 2 Al and 1 Sc; C to 3 Al", 0.32], ["C to 3 Al; C to 2 Al and 1 Sc", 0.45]], "structure_Å": "C1 0.00 0.00 1.14; C2 0.22 0.31 2.50; H3 -0.64 0.20 3.17; C4 1.40 0.73 3.13; H5 1.38 0.76 4.23; C6 2.63 1.09 2.53; H7 3.46 1.23 3.24; C8 2.91 1.31 1.18; Sc(s) 0.00 -1.77 -0.11; Al(s) 1.47 0.65 -0.11; Al(s) -1.53 0.73 0.05; Sc(s) 2.91 3.10 -0.07; Al(s) 4.46 0.63 0.08"}, "run_times": ["a search for a fragment's poses with the learned potential PET-MAD (72 atoms): 667 s on 16 vCPUs (AMD EPYC).", "relaxations with a learned potential, and not DFT (72 atoms): 29 s on one shared H100.", "rev-vdW-DF2 relaxation of a slab, 5 runs (64 to 72 atoms): 17 to 110 s each on 16 vCPUs (AMD EPYC).", "rev-vdW-DF2 single point on a slab, with a search for lower electronic states, 3 runs (64 to 72 atoms): 14 to 175 s each on 16 vCPUs (AMD EPYC).", "r²SCAN+rVV10 single point on a slab, with a search for lower electronic states, 2 runs (64 to 72 atoms): 59 to 108 s each on 16 vCPUs (AMD EPYC).", "optB88-vdW single point on a slab, with a search for lower electronic states, 2 runs (64 to 72 atoms): 23 to 51 s each on 16 vCPUs (AMD EPYC).", "RPBE single point on a slab, with a search for lower electronic states, 2 runs (64 to 72 atoms): 12 to 29 s each on 16 vCPUs (AMD EPYC).", "rev-vdW-DF2 force constants of an adsorbate by finite differences in the DFT code, 2 runs (72 atoms): 256 to 446 s each on 16 vCPUs (AMD EPYC)."]}